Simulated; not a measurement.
{"formula": "CrV2Te4", "space_group": "C2/m", "property": "relaxed structure and formation energy", "method": {"name": "r²SCAN", "program": "dft", "known_error": "On magnetic metals in our tests, it missed measured formation enthalpies by 0.08 eV per atom and volumes by 2% on average. Its competing phases and elements may have used any of our builds. Put on one zero, their energies agreed within 0.13 meV per atom in nine of ten, but about one magnetic run in fifty ended in another state."}, "notes": ["A learned potential took the relaxation's first steps, and DFT finished it. No distortion of lower symmetry was looked for, except any that an order of spins or orbitals brings, so the crystal may be unstable against one.", "The values with spin–orbit coupling rest on a further run, with no atom moved and the spins started along c. All the others leave it out.", "The hull is built from a list of measured and predicted phases of these elements, in the same method. Most of those were relaxed by a learned potential and then loosely by DFT, which in a few left the potential's cell as it was.", "In our tests the cohesive energies of 22 transition metals missed by 0.4 eV per atom on average, and a compound carries its elements' errors in proportion.", "The states at the Fermi level are averaged over about 0.1 eV.", "A label such as Te1 counts that element's sites, in the structure's order.", "The formation energy is relative to antiferromagnetic bcc Cr, bcc V and trigonal Te.", "The relaxed crystal is itself among the listed phases, one from the Materials Project.", "r²SCAN can give a metal moments that are too large, or that the real one lacks, and can choose the wrong order."], "structure": {"cell": {"a": 14.237, "b": 3.964, "c": 6.804, "beta": 116.13}, "sites": [["Cr", "2a", 0, 0, 0], ["V", "4i", 0.2592, 0, 0.3004], ["Te", "4i", 0.1125, 0, 0.4522], ["Te", "4i", 0.3618, 0, 0.0187]], "relaxed_in": "r²SCAN", "before_relaxation": {"source": "a calculated one from the Materials Project", "space_group": "C2/m", "cell": {"a": 14.125, "b": 3.947, "c": 6.827, "beta": 116.51}, "sites": [["Cr", "2a", 0, 0, 0], ["V", "4i", 0.2573, 0, 0.2997], ["Te", "4i", 0.1112, 0, 0.4523], ["Te", "4i", 0.3603, 0, 0.0187]]}}, "values": {"formation_energy_eV_per_atom": -0.54, "energy_above_hull_meV_per_atom": 18, "cohesive_energy_eV_per_atom": 3.67, "band_gap_eV": 0.0, "states_at_fermi_level_per_eV_per_atom": 0.38, "unenhanced_sommerfeld_coefficient_mJ_per_K2_per_mol_of_atoms": 0.9, "density_g_per_cm3": 6.4, "volume_Å3_per_atom": 24.62, "magnetic_order": "ferromagnetic", "kind_of_order_is_decided_in_this_method": true, "net_moment_μB_per_formula_unit": 8.0, "formation_energy_with_spin_orbit_eV_per_atom": -0.533, "band_gap_with_spin_orbit_eV": 0.0, "states_at_fermi_level_with_spin_orbit_per_eV_per_atom": 0.39, "dimensions_of_bonding": 3, "is_polar": false, "nearest_neighbours_Å": {"V–Te": 2.71, "Cr–Te": 2.77}, "neighbours": {"Cr": "6 Te (2 at 2.77 and 4 at 2.83 Å) [CrTe₆ octahedron]", "V": "6 Te (1 at 2.71, 2 at 2.72 and 3 at 2.88 Å) [VTe₆ octahedron, angles 79 to 101°]", "Te1": "3 V (1 at 2.71 and 2 at 2.72 Å) and 1 Cr at 2.77 Å", "Te2": "2 Cr at 2.83 Å and 3 V at 2.88 Å"}, "shortest_distances_of_other_pairs_Å": {"Cr–V": 3.34, "V–V": 3.46, "Cr–Cr": 3.96}, "lowest_mixture_of_other_formulas": [{"formula": "Cr3VTe6", "space_group": "R-3", "share_of_atoms": 0.476, "formation_energy_eV_per_atom": -0.502, "structure_is_from": "our own calculations"}, {"formula": "V3Te4", "space_group": "C2/m", "share_of_atoms": 0.333, "formation_energy_eV_per_atom": -0.595, "structure_is_from": "the Materials Project"}, {"formula": "VTe", "space_group": "P6_3/mmc", "share_of_atoms": 0.191, "formation_energy_eV_per_atom": -0.635, "structure_is_from": "the Materials Project"}], "energy_above_that_mixture_meV_per_atom": 18}, "notes_on_the_results": {"notes": ["Through its 6 Te, Cr shares faces with 2 V, edges with 2 Cr, and corners with 12 V. Through its 6 Te, V shares a face with 1 Cr, edges with 6 V, and corners with 6 Cr.", "Another structure of this formula, one from the Materials Project in space group Cm, lies 16 meV per atom below the crystal. That structure has a formation energy of −0.556 eV per atom and 24.8 Å³ per atom, and is listed with 7 atoms in its primitive cell. On its own mesh of k-points, that structure's gap is zero in r²SCAN (a full calculation may find another magnetic order, and a gap that differs by about 1 eV)."]}, "run_times": {"relaxation_and_ground_state": ["The learned potential PET-OMat, first guess at the structure, which DFT may not use (7 atoms): 9 s on 4 vCPUs (AMD EPYC).", "r²SCAN single point, 2 runs (spin-polarised): 22 s (7 atoms, 60 k-points) and 25 s (14 atoms, 30 k-points) on 4 vCPUs (Intel Xeon).", "r²SCAN single point, 18 runs (spin-polarised): from 9 s (14 atoms, 144 k-points, light settings) to 43 s (28 atoms, 108 k-points, light settings) on 16 vCPUs, summing to 4.7 min.", "r²SCAN relaxation, 6 runs (spin-polarised): from 21 s (7 atoms, 240 k-points, 7 steps) to 93 s (28 atoms, 60 k-points, 7 steps) on 16 vCPUs, summing to 4.1 min.", "r²SCAN single point with band energies, 2 runs (7 atoms, 512 k-points, spin-polarised): 28 s (bands at 372 k-points) and 35 s (bands at 18 k-points) on 16 vCPUs.", "r²SCAN single point with density of states (7 atoms, 135 k-points, 1,080-point k-mesh for the density of states, spin-polarised): 11 s on 16 vCPUs (AMD EPYC).", "r²SCAN+SOC single point with density of states (7 atoms, 135 k-points, 1,080-point k-mesh for the density of states): 50 s on 16 vCPUs (AMD EPYC).", "Together these used 3.0 vCPU-hours."]}}